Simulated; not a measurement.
{"formula": "Y2SnSi2", "space_group": "P4/mbm", "property": "plasma frequency and Fermi velocity", "method": {"name": "r²SCAN", "program": "The DFT code and BoltzTraP2 26.3.1", "known_error": "In our tests on 28 metals, its plasma frequencies missed the measured ones by 13% in the median and were mostly too high, most of all in the magnets Fe and FeSn, at 1.7 and 2.6 times the measured."}, "notes": ["BoltzTraP2 interpolated the bands from 1555 irreducible k-points. The sums over the Fermi surface are at 300 K, without spin–orbit coupling. The plasma frequency is Drude's, unscreened. All electrons are taken to have one mean free path λ, which isn't calculated. Correlations that make electrons heavier are left out."], "structure": {"cell": {"a": 7.298, "c": 4.184}, "sites": [["Y", "4g", 0.18, 0.68, 0], ["Sn", "2b", 0, 0, 0.5], ["Si", "4h", 0.3856, 0.8856, 0.5]], "relaxed_in": "r²SCAN", "starting_structure": "a calculated one from the Alexandria database"}, "values": {"plasma_frequency_eV": 3.46, "rms_fermi_velocity_1e5_m_per_s": 4.86, "resistivity_times_mean_free_path_1e-16_ohm_m2": 22.2, "lowest_plasma_frequency_eV": 3.12, "highest_plasma_frequency_eV": 3.62, "resistivity_times_mean_free_path_along_best_axis_1e-16_ohm_m2": 22.2, "resistivity_times_mean_free_path_along_worst_axis_1e-16_ohm_m2": 22.2}, "ground_state": {"method": "r²SCAN", "program": "dft", "energy_above_hull_meV_per_atom": 50, "magnetic_order": "none"}, "notes_on_the_results": {"notes": ["The plasma frequency is 3.62 eV in the ab plane and 3.12 along c, with a root mean square of 3.46. On their own k-mesh, these sums have 0.43 states per eV and atom at the Fermi level."]}, "run_times": {"this_property": ["r²SCAN single point with band energies (10 atoms, 192 k-points, bands at 48 k-points): 14 s on 4 vCPUs (AMD EPYC).", "r²SCAN single point with band energies, 8 runs (10 atoms, 192 k-points): from 8 s (bands at 110 k-points) to 24 s (bands at 1,555 k-points) on 16 vCPUs, summing to 1.7 min.", "BoltzTraP2, band interpolation and Boltzmann transport, 5 runs (10 atoms, 4 bands): from 4 s (48 irreducible k-points) to 17 s (1,555 irreducible k-points) on 4 vCPUs (AMD EPYC), summing to 37 s.", "Together these used 30 vCPU-minutes."]}}